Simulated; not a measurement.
{"formula": "La2RuZn", "space_group": "P2_1/m", "property": "phonon-limited electrical resistivity", "method": {"name": "An attempt at harmonic phonons and their coupling to the electrons by linear response in r²SCAN, without spin–orbit coupling", "program": "dft", "known_error": "In our tests, several metals that have been made had an imaginary phonon in PBEsol, and of the 48 that didn't, three had one in r²SCAN."}, "structure": {"cell": {"a": 6.233, "b": 4.042, "c": 8.605, "beta": 110.4}, "sites": [["La", "2e", 0.1842, 0.25, 0.4071], ["La", "2e", 0.7288, 0.25, 0.9524], ["Ru", "2e", 0.1105, 0.25, 0.7784], ["Zn", "2e", 0.6472, 0.25, 0.284]], "relaxed_in": "r²SCAN", "starting_structure": "a calculated one from the Open Quantum Materials Database"}, "values": {"resistivity_300K_microohm_cm": null}, "ground_state": {"method": "r²SCAN", "program": "dft", "energy_above_hull_meV_per_atom": 68, "magnetic_order": "none"}, "notes_on_the_results": {"notes": ["No value is given. In r²SCAN it has an imaginary harmonic phonon, of 2.6i meV at q = (0, 0.33, 0) in the reciprocal axes of the cell that is given. The crystal may distort, or be held by its atoms' own motion, or the functional may be wrong. A mode this small can also come from too few k-points. In that phonon, Ru has 52% of the atoms' mean square displacement, La 34% and Zn 14%. That displacement is 88% in the plane of a and c and 12% along b. Of the mean square motion between Ru and its nearest neighbours (Zn and La), 37% is along the bonds and the rest across them. For the linear response, the crystal was first relaxed again in r²SCAN, where its volume is 0.1% larger."]}, "run_times": {"this_property": ["r²SCAN single point (8 atoms, 50 k-points): 9 s on 4 vCPUs (Intel Xeon).", "r²SCAN single point (8 atoms, 420 k-points): 15 s on 16 vCPUs (Intel Xeon).", "r²SCAN relaxation (8 atoms, 200 k-points, 5 steps): 35 s on 16 vCPUs (Intel Xeon).", "r²SCAN DFPT electron–phonon coupling with its ground state, Boltzmann resistivity and Eliashberg equations, stopped early after an imaginary phonon (8 atoms, 243 k-points, 9-point q-mesh): 5.6 min on 60 vCPUs (Intel Xeon).", "Together these used 5.8 vCPU-hours."]}}